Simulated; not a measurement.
{"formula": "Sr3ScRu2O9", "space_group": "P-3m1", "property": "relaxed structure and formation energy", "method": {"name": "r²SCAN", "program": "dft", "known_error": "On oxides and halides in our tests, it missed measured formation enthalpies by 0.07 eV per atom and volumes by 1% on average. Its competing phases and elements may have used any of our builds. Put on one zero, their energies agreed within 0.13 meV per atom in nine of ten, but about one magnetic run in fifty ended in another state."}, "notes": ["A learned potential took the relaxation's first steps, and DFT finished it. No distortion of lower symmetry was looked for, except any that an order of spins or orbitals brings, so the crystal may be unstable against one.", "The hull is built from a list of measured and predicted phases of these elements, in the same method. Most of those were relaxed by a learned potential and then loosely by DFT, which in a few left the potential's cell as it was.", "In our tests the cohesive energies of 22 transition metals missed by 0.4 eV per atom on average, and a compound carries its elements' errors in proportion.", "The states at the Fermi level are averaged over about 0.1 eV.", "A label such as Sr1 counts that element's sites, in the structure's order.", "The formation energy is relative to fcc Sr (ferromagnetic in r²SCAN, unlike the real metal; the moments lower that metal by about 8 meV per Sr atom), hcp Sc (ferromagnetic in r²SCAN, unlike the real metal; the moments lower that metal by about 40 meV per Sc atom), hcp Ru and O₂ molecules.", "Without a U, r²SCAN can turn an insulating oxide or halide with moments into a metal.", "The calculation leaves out spin–orbit coupling, which is strong on Ru, and can change or remove the moments, and with them the order and any gap.", "r²SCAN can give a metal moments that are too large, or that the real one lacks, and can choose the wrong order."], "caution": "Some of these results are doubtful; see the notes after them.", "values": {"formation_energy_eV_per_atom": -2.525, "energy_above_hull_meV_per_atom": 9, "cohesive_energy_eV_per_atom": 5.7, "band_gap_eV": 0.0, "states_at_fermi_level_per_eV_per_atom": 0.15, "unenhanced_sommerfeld_coefficient_mJ_per_K2_per_mol_of_atoms": 0.36, "density_g_per_cm3": 5.77, "volume_Å3_per_atom": 12.54, "magnetic_order": "antiferromagnetic", "kind_of_order_is_decided_in_this_method": true, "net_moment_μB_per_formula_unit": 0.0, "dimensions_of_bonding": 3, "is_polar": false, "nearest_neighbours_Å": {"Ru–O": 1.92, "Sc–O": 2.05, "Sr–O": 2.8}, "neighbours": {"Sr1": "12 O (6 at 2.80 and 6 at 2.81 Å) [SrO₁₂ cuboctahedron]", "Sr2": "12 O (9 at 2.81 and 3 at 2.83 Å) [SrO₁₂ cuboctahedron]", "Sc": "6 O at 2.05 Å [ScO₆ octahedron]", "Ru": "6 O (3 at 1.92 and 3 at 1.98 Å) [RuO₆ octahedron]", "O1": "2 Ru at 1.98 Å (180° apart) and 4 Sr at 2.81 Å", "O2": "1 Ru at 1.92 Å, 1 Sc at 2.05 Å (Ru–O–Sc 179°) and 4 Sr (1 at 2.80, 2 at 2.81 and 1 at 2.83 Å)"}, "shortest_distances_of_other_pairs_Å": {"Sr–Ru": 3.43, "Sr–Sc": 3.44, "Ru–Ru": 3.97, "Sr–Sr": 3.97, "Sc–Ru": 3.98}, "lowest_mixture_of_other_formulas": [{"formula": "Sr2ScRuO6", "space_group": "C2/m", "share_of_atoms": 0.667, "formation_energy_eV_per_atom": -2.773, "structure_is_from": "OQMD"}, {"formula": "SrRuO3", "space_group": "Pnma", "share_of_atoms": 0.333, "formation_energy_eV_per_atom": -2.052, "structure_is_from": "the Materials Project"}], "energy_above_that_mixture_meV_per_atom": 7}, "structure": {"cell": {"a": 5.617, "c": 6.888}, "sites": [["Sr", "1a", 0, 0, 0], ["Sr", "2d", "1/3", "2/3", 0.3324], ["Sc", "1b", 0, 0, 0.5], ["Ru", "2d", "1/3", "2/3", 0.834], ["O", "3e", 0.5, 0, 0], ["O", "6i", 0.1714, 0.8286, 0.6735]], "relaxed_in": "r²SCAN", "before_relaxation": {"source": "a calculated one from the Alexandria database", "space_group": "P-3m1", "cell": {"a": 5.677, "c": 6.958}, "sites": [["Sr", "1a", 0, 0, 0], ["Sr", "2d", "1/3", "2/3", 0.3332], ["Sc", "1b", 0, 0, 0.5], ["Ru", "2d", "1/3", "2/3", 0.8344], ["O", "3e", 0.5, 0, 0], ["O", "6i", 0.1711, 0.8289, 0.6728]]}}, "notes_on_the_results": {"notes": ["Through its 12 O, Sr1 shares faces with 6 Sr, 2 Sc and 6 Ru, and corners with 12 Sr. Through its 12 O, Sr2 shares faces with 6 Sr, 3 Sc and 5 Ru, and corners with 12 Sr. Through its 6 O, Sc shares faces with 8 Sr, and corners with 6 Ru. Through its 6 O, Ru shares faces with 8 Sr, and corners with 3 Sc and 3 Ru (Ru–O–Ru 180°).", "The crystal lies 9 meV per atom above another structure of this formula, one built by analogy with a form of Sr₃CaRu₂O₉, in space group P2_1/c. That structure has a formation energy of −2.534 eV per atom and 12.5 Å³ per atom, and is listed with 60 atoms in its primitive cell. On its own mesh of k-points, that structure's gap is zero in r²SCAN (a full calculation may find another magnetic order, and a gap that differs by about 1 eV).", "The relaxed crystal is itself among the listed phases, one from Alexandria.", "The Ru ions lie on a symmetry axis and, by a rough count from the net moment, may have their d level partly filled, and no run started from a Jahn–Teller distortion that alternates from ion to ion. So r²SCAN could have missed a gap that needs such a distortion, or an order of the orbitals or charges."]}, "run_times": {"relaxation_and_ground_state": ["The learned potential PET-MAD, first guess at the structure, which DFT may not use (15 atoms): 11 s on 4 vCPUs (AMD EPYC).", "r²SCAN single point, 4 runs (15 atoms): from 9 s (144 k-points, light settings) to 22 s (144 k-points, spin-polarised, light settings) on 4 vCPUs (AMD EPYC), summing to 56 s.", "r²SCAN single point, 13 runs (spin-polarised): from 10 s (15 atoms, 384 k-points, light settings) to 3.1 min (60 atoms, 288 k-points) on 16 vCPUs (AMD EPYC), summing to 9.5 min.", "r²SCAN relaxation, 4 runs (spin-polarised): from 15 s (15 atoms, 288 k-points, 6 steps) to 1.9 min (30 atoms, 576 k-points, 4 steps) on 16 vCPUs (AMD EPYC), summing to 4.2 min.", "r²SCAN single point with band energies (30 atoms, 576 k-points, bands at 69 k-points, spin-polarised): 36 s on 16 vCPUs (AMD EPYC).", "Together these used 3.9 vCPU-hours."]}}